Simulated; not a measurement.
{"formula": "InAlSe2", "space_group": "P-1", "property": "refractive index and optical absorption", "method": {"name": "r²SCAN+rVV10 by independent particles, moved to HSE06's gap, without excitons, local fields, phonons or spin–orbit coupling", "program": "dft", "known_error": "In our tests on 54 crystals with direct gaps over 1.2 eV, it missed the refractive index measured below the gap by 3% on average, while Abbe numbers were about a quarter too high, and absorption near the edge was often only half the measured."}, "notes": ["The onsets share the error of HSE06's gap. In our tests on 150 semiconductors to which it gave 1 to 4 eV, HSE06 missed the measured gap by 0.3 eV on average, and was up to about 1 eV too narrow in ionic ones.", "Coordinates of k are in the reciprocal axes of the conventional cell."], "caution": "Some of these results are doubtful; see the notes after them.", "values": {"refractive_index_at_long_wavelengths": 2.91, "electronic_permittivity": 8.46, "refractive_index_at_589_nm": 3.24, "refractive_index_at_589_nm_by_polarisation": {"at 5° from b": 3.14, "at 31° from a": 3.27, "nearly perpendicular to the ab plane": 3.33}, "birefringence_at_long_wavelengths": 0.293, "birefringence_at_589_nm": 0.191, "abbe_number": null, "onset_of_direct_absorption_at_1_per_μm_eV": 1.58, "onset_above_band_gap_eV": 0.52, "onset_of_direct_absorption_at_10_per_μm_eV": 2.22, "direct_absorption_at_589_nm_per_μm": 9.5, "efficiency_of_an_ideal_solar_cell_0.5_μm_thick_by_direct_absorption_percent": 17.9}, "structure": {"cell": {"a": 6.158, "b": 6.362, "c": 6.974, "alpha": 104.51, "beta": 102.56, "gamma": 118.32}, "sites": [["In", "2i", 0.2139, 0.1929, 0.4006], ["Al", "2i", 0.2534, 0.5153, 0.0002], ["Se", "2i", 0.1461, 0.6483, 0.2987], ["Se", "2i", 0.3254, 0.1712, 0.9962]], "relaxed_in": "r²SCAN+rVV10", "starting_structure": "a calculated one from the Alexandria database"}, "ground_state": {"method": "r²SCAN+rVV10", "program": "dft", "energy_above_hull_meV_per_atom": 62, "magnetic_order": "none"}, "notes_on_the_results": {"notes": ["Every transition is moved up by 0.25 eV, which makes the least direct gap 1.58 eV, as in HSE06. The band gap in HSE06 is 1.05 eV, and without phonons nothing is absorbed between the two.", "The transition across r²SCAN+rVV10's least direct gap, at a point near k = (0.49, −0.51, 0.4), is allowed: its Kane energy 2|p|²/m is 2.10 eV, as a mean over polarisations.", "Some polarisation reaches 1 per μm at 1.58 eV, and at 2.16 eV all of them do, a spread of 0.59 eV. The first polarisation lies at 39° from b and the last at 23° from a, 78° apart.", "Up to 9 eV, the mean ε₂, smoothed by 0.1 eV, has a peak of 11 at 4.1 eV.", "Light of 589 nm lies above the direct gap, so the index there is the real part of a complex one, which we haven't tested and which can change fast with the wavelength. The mean index rises by 0.0831 from 656 to 486 nm, for an Abbe number of 26.9, which doesn't count, since the crystal absorbs at or near those wavelengths.", "Sunlight (AM1.5G) offers 45.5 mA/cm² above the band gap of 1.05 eV, of which a film 500 nm thick on a mirror, with no reflection at its front, absorbs 26.1 by direct transitions. With only the radiative loss of a perfect absorber with that gap, a film's efficiency would be 17.9%. With so indirect a gap a real film also absorbs with a phonon's help, as silicon does, and could be far more efficient.", "The remaining notes are on the crystal's structure and ground state.", "The crystal's relaxation began in space group P1 with 8 atoms in the primitive cell, and ended within 0.03 Å of the higher symmetry of space group P-1.", "The crystal lies 62 meV per atom above another structure of this formula, one from OQMD in space group I4/mcm.", "At its size, the gap in r²SCAN+rVV10 is typically 20 to 40% too narrow, by our tests, and can be under half the real one."]}, "run_times": {"this_property": ["HSE06 single point with band energies (8 atoms, 100 k-points, bands at 6 k-points): 81 s on 16 vCPUs (Intel Xeon).", "r²SCAN+rVV10 single point with independent-particle optics (8 atoms, 180 k-points, 87 bands, k·p interpolation between the k-points): 52 s on 16 vCPUs (Intel Xeon).", "r²SCAN+rVV10 single point with independent-particle optics (8 atoms, 180 k-points, 1 k-point for the optics, 13 empty bands): 25 s on 16 vCPUs (Intel Xeon).", "Together these used 42 vCPU-minutes."]}}